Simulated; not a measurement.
{"formula": "SrCaSb2As2", "space_group": "Pm", "property": "band gap", "method": {"name": "HSE06, without phonons or spin–orbit coupling, but for the values that name the coupling", "program": "dft", "known_error": "In our tests HSE06 closed several narrow gaps, of up to 0.3 eV, and an optical one of 0.75 eV. A zero can also be false where the real crystal has a lower symmetry."}, "structure": {"cell": {"a": 4.391, "b": 4.234, "c": 8.996, "beta": 102.86}, "sites": [["Sr", "1a", 0, 0, 0], ["Ca", "1b", 0.1766, 0.5, 0.3923], ["Sb", "1a", 0.3685, 0, 0.7016], ["Sb", "1b", 0.7999, 0.5, 0.6718], ["As", "1a", 0.6284, 0, 0.2881], ["As", "1b", 0.5605, 0.5, 0.129]], "relaxed_in": "r²SCAN+rVV10", "starting_structure": "a calculated one from the Open Quantum Materials Database"}, "values": {"band_gap_eV": 0.0, "band_gap_with_spin_orbit_eV": 0.0}, "ground_state": {"method": "r²SCAN+rVV10", "program": "dft", "energy_above_hull_meV_per_atom": 31, "band_gap_eV": 0.0, "band_gap_with_spin_orbit_eV": 0.0, "magnetic_order": "none"}, "notes_on_the_results": {"notes": ["When HSE06 is made self-consistent with spin–orbit coupling, there is still no gap."]}, "run_times": {"this_property": ["HSE06 single point with band energies (6 atoms, 96 k-points, bands at 7 k-points): 32 s on 16 vCPUs (AMD EPYC).", "r²SCAN+SOC single point with band energies (6 atoms, 168 k-points, with a search for the band edges over many further k-points): 17 s on 16 vCPUs (AMD EPYC).", "HSE06+SOC single point with band energies (6 atoms, 96 k-points, bands at 4 k-points): 3.5 min on 16 vCPUs (AMD EPYC).", "r²SCAN single point, 2 runs (6 atoms): 7 s (60 k-points) and 26 s (528 k-points) on 4 vCPUs (AMD EPYC).", "r²SCAN single point with band energies (6 atoms, 270 k-points, bands at 380 k-points): 17 s on 16 vCPUs (AMD EPYC).", "Together these used 75 vCPU-minutes."]}}